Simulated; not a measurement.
{"formula": "LaRh2Al3", "space_group": "P6/mmm", "property": "Bader charges", "method": {"name": "r²SCAN, with Bader's analysis of the density", "program": "our DFT code", "known_error": "In our tests on over 100 crystals, our DFT code's and VASP's mean charges of an element differed by 0.01 e in the median, and by about 0.3 e at most, in perchlorates, where our DFT code's match a calculation with all the electrons."}, "notes": ["A Bader charge is not an oxidation state: in a salt it's usually smaller, and in an alloy it also counts how the atoms share the space.", "Our own script averages the atoms' charges, and gives any maximum of the density on a bond between two like atoms of a non-metal or metalloid to those atoms.", "Electrons between the atoms, as in an electride, count as an atom's unless the density has a maximum there."], "caution": "The crystal's structure or ground state is in some doubt; see the notes after the results.", "values": {"mean_charges_e": {"La": 1.41, "Rh": -2.55, "Al": 1.23}, "mean_basin_volumes_Å3": {"La": 21.8, "Rh": 27.0, "Al": 10.8}}, "structure": {"cell": {"a": 5.541, "c": 4.073}, "sites": [["La", "1a", 0, 0, 0], ["Rh", "2c", "1/3", "2/3", 0], ["Al", "3g", 0.5, 0, 0.5]], "relaxed_in": "r²SCAN", "starting_structure": "a calculated one from the Alexandria database"}, "ground_state": {"method": "r²SCAN", "program": "our DFT code", "energy_above_hull_meV_per_atom": 82, "magnetic_order": "ferromagnetic", "kind_of_order_is_decided_in_this_method": false}, "notes_on_the_results": {"notes": ["The remaining notes are on the crystal's structure and ground state.", "Another structure of this formula, one from Alexandria in space group Cmcm, lies 53 meV per atom below the crystal.", "The magnetic order is undecided, since a rougher run with opposed spins, which are slight within the atomic spheres, ended near or below parallel spins and wasn't followed up. DFT often gives a metal weak moments that the real one lacks, so this one's may not be real."]}, "run_times": {"this_property": ["Our DFT code, r²SCAN single point with Bader charges (6 atoms, 972 k-points, spin-polarised): 55 s on 4 vCPUs (Intel Xeon)."]}}